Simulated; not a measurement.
{"material": "Ni₃Sb on BP(001)", "family": "metallic compounds on III–V and II–VI semiconductors", "design": {"semiconductor": "BP", "face": "(001)", "contact": "Ni3Sb"}, "name": "Ni₃Sb on BP(001)", "semiconductor": "BP", "semiconductor_face": "(001)", "contact": "Ni3Sb", "contact_structure": "relaxed from COD 1537947", "contact_space_group": "Pmmn", "spin": "none, so any magnetic order is left out", "terminating_element": null, "segregated_element": null, "method": "Periodic cells of alternating semiconductor and contact, each with two interfaces and its own orientation of the contact, which takes the strain. The learned potential PET-MAD chose each cell's endings and arrangement. Our DFT code then relaxed all but the semiconductor's middle in r²SCAN (PAW, 480 eV). A barrier joins r²SCAN's Fermi level to the bulk's HSE06 band edges through the electrostatic potential in that middle, with spin–orbit coupling in the valence edge. It and the interface energy are means of the cell's two interfaces. The interface energy is against the bulk semiconductor and the strained contact, whose strain energy is the learned potential's, at the chemical potentials given, and against the pure element for any added atoms. A relaxation has settled once its forces are under 0.12 eV/Å and the next step promises under 0.03 eV, or once they are under 0.35 eV/Å and two steps have gained under 0.03 eV.", "check_against_measurements": {"summary": "This method failed its comparison with measurements on such contacts. Against 47 published barriers of cleanly laid contacts on III–V crystals, nearly all pure metals and two on an antimony-covered face, it was 0.30 eV off (root mean square), and 0.19 eV too low on average. The difference between two contacts on one crystal was 0.22 eV off, which is worse than the 0.17 eV of predicting none, though the difference between two semiconductors under one metal did beat that. These compounds, the ordered alloys and interface energies are unchecked. So these values are this method's, and aren't known to be a real contact's.", "properties": {}}, "notes": ["every interface is clean and at 0 K; the search lets the outer 3 to 4 Å of each crystal mix, which for a reactive metal can take up most or all of the contact, as that may be only 11 Å thick", "the search is short and can miss the lowest arrangement, and the barriers have no image lowering or band bending", "the k-mesh is shifted to leave out the zone's centre, so states at a band's very edge aren't sampled; a negative barrier means that the Fermi level lies in the band, and its size is rough", "VASP supplied the band edges' small steps from the k-mesh to the true extrema, and the spin–orbit shift"], "caution": "Some of these results are doubtful; see the notes after them.", "electron_barrier_eV": 1.39, "hole_barrier_eV": 0.56, "hse06_band_gap_eV": 1.95, "interface_energy_J_per_m2": 0.59, "values_are": "means over the cells", "cells_without_a_result": 0, "barrier_standard_error_eV": 0.19, "barrier_standard_error_is": "from these cells' scatter", "chemical_potentials_against_the_elements_eV": {"B": -0.48, "P": -0.48, "Ni": -0.07, "Sb": -0.2}, "cells": [{"contact_face": "(010)", "contact_strains_percent": [6.7, 1.2], "area_angstrom2": 41.1, "formula": "B36Ni34P40Sb10", "electron_barrier_eV": 1.58, "hole_barrier_eV": 0.37, "interface_energy_J_per_m2": 0.39, "k_mesh": [4, 4, 1], "largest_force_eV_per_angstrom": 0.063, "relaxation_settled": true, "thickest_mixed_layer_angstrom": 0.0, "contact_atoms": 44, "contact_atoms_over_3.6_angstrom_from_the_semiconductors": 28, "structure_from_the_learned_potential": {"lattice_angstrom": [[6.409, 0.0, 0.0], [0.0, 6.409, 0.0], [0.149, -0.166, 36.184]], "species": ["Ni", "Ni", "Ni", "Ni", "Sb", "Sb", "Ni", "Ni", "Ni", "Ni", "Ni", "Ni", "P", "P", "P", "P", "B", "B", "B", "B", "P", "P", "P", "P", "B", "B", "B", "B", "P", "P", "P", "P", "B", "B", "B", "B", "P", "P", "P", "P", "B", "B", "B", "B", "P", "P", "P", "P", "B", "B", "B", "B", "P", "P", "P", "P", "B", "B", "B", "B", "P", "P", "P", "P", "B", "B", "B", "B", "P", "P", "P", "P", "B", "B", "B", "B", "P", "P", "P", "P", "B", "B", "B", "B", "P", "P", "P", "P", "Ni", "Ni", "Ni", "Ni", "Ni", "Ni", "Sb", "Sb", "Ni", "Ni", "Ni", "Ni", "Sb", "Sb", "Ni", "Ni", "Ni", "Ni", "Ni", "Ni", "Sb", "Sb", "Ni", "Ni", "Ni", "Ni", "Ni", "Ni", "Sb", "Sb", "Ni", "Ni"], "cartesian_positions_angstrom": [[1.808, 1.843, -14.264], [5.013, 5.048, -14.264], [1.266, 4.711, -14.249], [4.471, 1.506, -14.249], [0.055, 0.334, -12.981], [3.26, 3.538, -12.981], [3.074, 6.236, -12.919], [6.278, 3.031, -12.919], [1.319, 4.76, -11.702], [4.524, 1.556, -11.702], [5.054, 4.857, -11.696], [1.849, 1.652, -11.696], [4.843, 3.202, -10.244], [1.637, 6.407, -10.244], [4.782, 6.412, -10.197], [1.577, 3.207, -10.197], [0.011, 0.021, -9.097], [3.215, 3.225, -9.098], [3.201, 6.39, -9.058], [6.406, 3.185, -9.058], [6.411, 4.812, -7.954], [3.206, 1.608, -7.953], [3.207, 4.801, -7.933], [0.003, 1.597, -7.932], [4.812, 4.81, -6.804], [4.805, 1.602, -6.803], [1.601, 4.807, -6.804], [1.608, 1.605, -6.802], [1.605, 0.0, -5.671], [1.601, 3.206, -5.67], [4.806, 0.0, -5.67], [4.81, 3.206, -5.672], [3.206, 3.206, -4.535], [3.206, -0.001, -4.533], [6.41, 3.204, -4.533], [6.41, 0.002, -4.535], [3.205, 4.807, -3.399], [3.205, 1.602, -3.399], [6.409, 4.807, -3.399], [6.409, 1.602, -3.399], [4.807, 1.602, -2.266], [4.807, 4.807, -2.266], [1.602, 1.602, -2.266], [1.602, 4.807, -2.266], [4.807, 3.205, -1.133], [4.807, 0.0, -1.133], [1.602, 3.205, -1.133], [1.602, 0.0, -1.133], [0.0, 0.0, 0.0], [0.0, 3.205, 0.0], [3.205, 0.0, 0.0], [3.205, 3.205, 0.0], [0.0, 1.602, 1.133], [0.0, 4.807, 1.133], [3.205, 1.602, 1.133], [3.205, 4.807, 1.133], [1.602, 4.807, 2.266], [1.602, 1.602, 2.266], [4.807, 4.807, 2.266], [4.807, 1.602, 2.266], [1.602, 0.0, 3.399], [1.602, 3.205, 3.399], [4.807, 0.0, 3.399], [4.807, 3.205, 3.399], [3.205, 3.204, 4.536], [3.204, 0.0, 4.534], [-0.001, 3.204, 4.533], [0.001, -0.0, 4.537], [3.203, 4.809, 5.673], [3.203, 1.6, 5.672], [-0.001, 4.804, 5.671], [-0.001, 1.604, 5.673], [4.808, 4.809, 6.805], [1.603, 1.604, 6.806], [1.599, 4.802, 6.807], [4.804, 1.598, 6.806], [1.594, 6.408, 7.936], [4.799, 3.204, 7.935], [4.811, 6.407, 7.956], [1.606, 3.202, 7.956], [3.183, 6.401, 9.06], [6.387, 3.196, 9.059], [3.223, 3.211, 9.1], [0.018, 0.006, 9.1], [3.202, 1.572, 10.199], [-0.002, 4.776, 10.198], [6.403, 1.633, 10.248], [3.198, 4.837, 10.248], [1.651, 1.842, 11.698], [4.856, 5.046, 11.698], [4.757, 1.309, 11.703], [1.552, 4.513, 11.703], [6.233, 3.062, 12.92], [3.028, 6.266, 12.92], [3.539, 3.248, 12.985], [0.335, 0.043, 12.985], [4.705, 1.254, 14.252], [1.5, 4.458, 14.252], [5.051, 5.0, 14.269], [1.846, 1.796, 14.269], [6.258, 2.941, 15.51], [3.053, 6.146, 15.51], [0.297, 0.107, 15.545], [3.502, 3.312, 15.545], [5.101, 4.954, 16.808], [1.896, 1.749, 16.808], [1.457, 4.486, 16.824], [4.662, 1.281, 16.824], [0.28, 0.116, 18.093], [3.484, 3.32, 18.093], [6.284, 2.914, 18.093], [3.08, 6.118, 18.093], [1.442, 4.502, 19.363], [4.647, 1.297, 19.363], [5.119, 4.935, 19.38], [1.914, 1.731, 19.38], [6.313, 2.887, 20.675], [3.109, 6.091, 20.675], [0.265, 0.136, 20.642], [3.47, 3.341, 20.642]]}, "structure_relaxed_in_r2scan": {"lattice_angstrom": [[6.409, 0.0, 0.0], [0.0, 6.409, 0.0], [0.13, -0.138, 36.171]], "species": ["Ni", "Ni", "Ni", "Ni", "Sb", "Sb", "Ni", "Ni", "Ni", "Ni", "Ni", "Ni", "P", "P", "P", "P", "B", "B", "B", "B", "P", "P", "P", "P", "B", "B", "B", "B", "P", "P", "P", "P", "B", "B", "B", "B", "P", "P", "P", "P", "B", "B", "B", "B", "P", "P", "P", "P", "B", "B", "B", "B", "P", "P", "P", "P", "B", "B", "B", "B", "P", "P", "P", "P", "B", "B", "B", "B", "P", "P", "P", "P", "B", "B", "B", "B", "P", "P", "P", "P", "B", "B", "B", "B", "P", "P", "P", "P", "Ni", "Ni", "Ni", "Ni", "Ni", "Ni", "Sb", "Sb", "Ni", "Ni", "Ni", "Ni", "Sb", "Sb", "Ni", "Ni", "Ni", "Ni", "Ni", "Ni", "Sb", "Sb", "Ni", "Ni", "Ni", "Ni", "Ni", "Ni", "Sb", "Sb", "Ni", "Ni"], "cartesian_positions_angstrom": [[1.811, 1.785, -14.28], [5.016, 4.99, -14.28], [1.297, 4.738, -14.25], [4.502, 1.533, -14.25], [0.029, 0.295, -12.996], [3.233, 3.5, -12.996], [3.13, 6.242, -12.932], [6.334, 3.038, -12.932], [1.37, 4.792, -11.721], [4.575, 1.588, -11.721], [4.996, 4.837, -11.724], [1.791, 1.632, -11.724], [4.828, 3.211, -10.226], [1.624, 6.415, -10.226], [4.782, 6.417, -10.206], [1.577, 3.212, -10.206], [0.001, 0.019, -9.102], [3.206, 3.224, -9.102], [3.199, 6.396, -9.073], [6.404, 3.192, -9.073], [6.408, 4.815, -7.956], [3.203, 1.611, -7.956], [3.203, 4.805, -7.934], [-0.002, 1.6, -7.934], [4.808, 4.81, -6.809], [4.802, 1.603, -6.808], [1.598, 4.808, -6.809], [1.604, 1.605, -6.809], [1.603, 0.002, -5.673], [1.6, 3.206, -5.672], [4.804, 0.002, -5.672], [4.808, 3.206, -5.673], [3.204, 3.206, -4.537], [3.204, -0.001, -4.535], [6.408, 3.204, -4.535], [6.409, 0.002, -4.537], [3.205, 4.807, -3.399], [3.205, 1.602, -3.399], [6.409, 4.807, -3.399], [6.409, 1.602, -3.399], [4.807, 1.602, -2.266], [4.807, 4.807, -2.266], [1.602, 1.602, -2.266], [1.602, 4.807, -2.266], [4.807, 3.205, -1.133], [4.807, 0.0, -1.133], [1.602, 3.205, -1.133], [1.602, 0.0, -1.133], [0.0, 0.0, 0.0], [0.0, 3.205, 0.0], [3.205, 0.0, 0.0], [3.205, 3.205, 0.0], [0.0, 1.602, 1.133], [0.0, 4.807, 1.133], [3.205, 1.602, 1.133], [3.205, 4.807, 1.133], [1.602, 4.807, 2.266], [1.602, 1.602, 2.266], [4.807, 4.807, 2.266], [4.807, 1.602, 2.266], [1.602, 0.0, 3.399], [1.602, 3.205, 3.399], [4.807, 0.0, 3.399], [4.807, 3.205, 3.399], [3.206, 3.203, 4.537], [3.204, -0.002, 4.535], [-0.001, 3.203, 4.535], [0.002, -0.001, 4.537], [3.206, 4.806, 5.674], [3.206, 1.598, 5.673], [0.002, 4.803, 5.673], [0.002, 1.602, 5.674], [4.81, 4.806, 6.81], [1.605, 1.602, 6.81], [1.603, 4.8, 6.809], [4.807, 1.596, 6.809], [1.6, 6.405, 7.935], [4.805, 3.2, 7.935], [4.816, 6.405, 7.957], [1.611, 3.201, 7.957], [3.192, 6.4, 9.074], [6.396, 3.195, 9.074], [3.224, 3.203, 9.104], [0.019, -0.002, 9.104], [3.213, 1.573, 10.207], [0.009, 4.778, 10.207], [6.416, 1.62, 10.229], [3.212, 4.824, 10.229], [1.636, 1.783, 11.727], [4.84, 4.987, 11.727], [4.792, 1.361, 11.722], [1.587, 4.565, 11.722], [6.245, 3.116, 12.936], [3.041, 6.321, 12.936], [3.504, 3.223, 12.999], [0.299, 0.018, 12.999], [4.741, 1.282, 14.252], [1.537, 4.487, 14.252], [5.0, 4.999, 14.284], [1.795, 1.795, 14.284], [6.246, 2.974, 15.505], [3.041, 6.178, 15.505], [0.272, 0.074, 15.55], [3.477, 3.278, 15.55], [5.082, 4.962, 16.798], [1.878, 1.758, 16.798], [1.471, 4.492, 16.823], [4.675, 1.287, 16.823], [0.281, 0.13, 18.088], [3.486, 3.334, 18.088], [6.292, 2.931, 18.088], [3.087, 6.135, 18.088], [1.438, 4.525, 19.352], [4.643, 1.32, 19.352], [5.117, 4.927, 19.377], [1.912, 1.723, 19.377], [6.331, 2.89, 20.67], [3.126, 6.095, 20.67], [0.222, 0.123, 20.624], [3.427, 3.328, 20.624]]}}, {"contact_face": "(111)", "contact_strains_percent": [5.9, 2.9], "area_angstrom2": 41.1, "formula": "B36Ni31P41Sb10", "electron_barrier_eV": 1.19, "hole_barrier_eV": 0.76, "interface_energy_J_per_m2": 0.78, "rough_electron_barriers_at_the_semiconductors_upper_and_lower_faces_from_the_field_in_its_middle_eV": [1.13, 1.25], "k_mesh": [6, 4, 1], "largest_force_eV_per_angstrom": 0.087, "relaxation_settled": true, "thickest_mixed_layer_angstrom": 0.6, "contact_atoms": 41, "contact_atoms_over_3.6_angstrom_from_the_semiconductors": 26, "structure_from_the_learned_potential": {"lattice_angstrom": [[-6.409, 0.0, 0.0], [-3.205, -6.409, 0.0], [1.369, -1.089, 35.829]], "species": ["Ni", "Ni", "Ni", "Sb", "Ni", "Sb", "Ni", "P", "Ni", "Ni", "Ni", "P", "P", "P", "P", "B", "B", "B", "B", "P", "P", "P", "P", "B", "B", "B", "B", "P", "P", "P", "P", "B", "B", "B", "B", "P", "P", "P", "P", "B", "B", "B", "B", "P", "P", "P", "P", "B", "B", "B", "B", "P", "P", "P", "P", "B", "B", "B", "B", "P", "P", "P", "P", "B", "B", "B", "B", "P", "P", "P", "P", "B", "B", "B", "B", "P", "P", "P", "P", "B", "B", "B", "B", "P", "P", "P", "P", "Ni", "Ni", "Sb", "Ni", "Ni", "Sb", "Ni", "Ni", "Ni", "Ni", "Sb", "Ni", "Ni", "Sb", "Ni", "Ni", "Ni", "Ni", "Sb", "Ni", "Ni", "Sb", "Ni", "Ni", "Ni", "Ni", "Sb", "Ni", "Ni", "Sb", "Ni"], "cartesian_positions_angstrom": [[-7.912, -3.259, -14.77], [-4.117, -3.071, -14.373], [-6.147, -1.182, -13.924], [-2.664, -1.146, -13.724], [-7.62, -5.695, -13.751], [-6.124, -3.733, -12.999], [-2.116, -3.739, -12.279], [-8.944, -5.996, -12.124], [-4.845, -1.778, -11.835], [-1.081, -1.33, -11.751], [-4.366, -4.83, -11.576], [-1.605, -2.979, -10.295], [-4.755, -3.201, -10.195], [-4.854, -0.297, -10.193], [-4.792, -6.398, -10.164], [-6.419, -3.202, -9.13], [-3.219, -0.006, -9.113], [-3.161, -3.15, -9.078], [-6.416, -0.045, -9.023], [-6.428, -4.801, -7.984], [-3.162, -4.794, -7.963], [-3.211, -1.589, -7.917], [-6.423, -1.634, -7.907], [-4.8, -4.8, -6.844], [-8.0, -4.803, -6.803], [-4.813, -1.607, -6.788], [-1.609, -1.604, -6.783], [-4.806, -3.213, -5.673], [-1.606, -3.208, -5.661], [-1.599, 0.012, -5.68], [-4.806, 0.003, -5.668], [-3.205, -6.404, -4.535], [-6.406, -6.406, -4.536], [-6.409, -3.206, -4.533], [-3.207, -3.21, -4.53], [-3.205, -4.807, -3.399], [-6.409, -4.807, -3.399], [-6.409, -1.602, -3.399], [-3.205, -1.602, -3.399], [-4.807, -1.602, -2.266], [-1.602, -1.602, -2.266], [-4.807, -4.807, -2.266], [-8.012, -4.807, -2.266], [-4.807, 0.0, -1.133], [-1.602, 0.0, -1.133], [-4.807, -3.205, -1.133], [-1.602, -3.205, -1.133], [-3.205, -3.205, 0.0], [-6.409, -3.205, 0.0], [0.0, 0.0, 0.0], [-3.205, 0.0, 0.0], [-3.205, -1.602, 1.133], [-6.409, -1.602, 1.133], [-3.205, -4.807, 1.133], [-6.409, -4.807, 1.133], [-8.012, -4.807, 2.266], [-4.807, -4.807, 2.266], [-4.807, -1.602, 2.266], [-1.602, -1.602, 2.266], [-1.602, -3.205, 3.399], [-4.807, -3.205, 3.399], [-4.807, 0.0, 3.399], [-1.602, 0.0, 3.399], [-3.2, -0.003, 4.539], [-0.005, -0.002, 4.54], [-3.204, -3.201, 4.528], [-6.41, -3.202, 4.529], [-6.418, -4.799, 5.66], [-3.204, -4.794, 5.661], [-3.205, -1.614, 5.68], [-6.405, -1.611, 5.68], [-4.812, -4.76, 6.776], [-8.016, -4.83, 6.799], [-1.6, -1.648, 6.81], [-4.804, -1.582, 6.83], [-4.807, -6.388, 7.823], [-4.813, -3.156, 7.981], [-8.008, -3.3, 7.987], [-8.014, -6.388, 7.992], [-3.279, -6.362, 9.028], [-6.336, -6.38, 9.017], [-3.209, -3.257, 9.129], [-6.407, -3.24, 9.153], [-2.833, -1.569, 10.065], [-6.933, -1.525, 10.069], [-3.606, -4.869, 10.256], [-5.88, -4.88, 10.282], [-6.188, -2.976, 11.43], [-1.676, -1.179, 11.902], [-4.537, -1.158, 12.087], [-2.978, -5.535, 12.303], [-6.462, -5.316, 12.386], [-8.14, -3.522, 13.022], [-4.573, -3.547, 13.247], [-6.489, -1.646, 13.808], [-2.973, -1.605, 14.029], [-7.941, -6.18, 14.311], [-4.706, -5.986, 14.216], [-6.5, -4.217, 14.848], [-2.986, -4.235, 15.092], [-4.814, -2.355, 15.598], [-1.453, -2.376, 15.812], [-3.136, -0.45, 16.227], [-9.539, -6.757, 16.137], [-4.816, -4.916, 16.651], [-7.82, -4.916, 16.9], [-3.293, -3.015, 17.496], [-6.147, -3.078, 17.622], [-1.493, -1.173, 18.045], [-4.751, -1.012, 18.129], [-3.282, -5.552, 18.452], [-6.174, -5.62, 18.737], [-1.607, -3.76, 19.211], [-4.574, -3.673, 19.571], [-6.426, -1.935, 19.934], [-2.948, -1.744, 20.004], [-8.124, -6.295, 20.438], [-4.401, -6.137, 20.596]]}, "structure_relaxed_in_r2scan": {"lattice_angstrom": [[-6.409, 0.0, 0.0], [-3.205, -6.409, 0.0], [1.379, -1.088, 35.788]], "species": ["Ni", "Ni", "Ni", "Sb", "Ni", "Sb", "Ni", "P", "Ni", "Ni", "Ni", "P", "P", "P", "P", "B", "B", "B", "B", "P", "P", "P", "P", "B", "B", "B", "B", "P", "P", "P", "P", "B", "B", "B", "B", "P", "P", "P", "P", "B", "B", "B", "B", "P", "P", "P", "P", "B", "B", "B", "B", "P", "P", "P", "P", "B", "B", "B", "B", "P", "P", "P", "P", "B", "B", "B", "B", "P", "P", "P", "P", "B", "B", "B", "B", "P", "P", "P", "P", "B", "B", "B", "B", "P", "P", "P", "P", "Ni", "Ni", "Sb", "Ni", "Ni", "Sb", "Ni", "Ni", "Ni", "Ni", "Sb", "Ni", "Ni", "Sb", "Ni", "Ni", "Ni", "Ni", "Sb", "Ni", "Ni", "Sb", "Ni", "Ni", "Ni", "Ni", "Sb", "Ni", "Ni", "Sb", "Ni"], "cartesian_positions_angstrom": [[-7.902, -3.285, -14.795], [-4.092, -3.119, -14.254], [-6.103, -1.163, -13.893], [-2.667, -1.165, -13.68], [-7.584, -5.677, -13.748], [-6.177, -3.678, -12.971], [-2.156, -3.717, -12.296], [-8.965, -6.006, -12.153], [-4.832, -1.785, -11.799], [-1.084, -1.359, -11.723], [-4.382, -4.813, -11.603], [-1.608, -3.004, -10.29], [-4.755, -3.22, -10.177], [-4.862, -0.262, -10.212], [-4.795, -6.379, -10.16], [-6.416, -3.204, -9.131], [-3.222, 0.002, -9.12], [-3.161, -3.164, -9.077], [-6.412, -0.039, -9.036], [-6.428, -4.802, -7.981], [-3.161, -4.8, -7.959], [-3.214, -1.589, -7.931], [-6.423, -1.629, -7.921], [-4.8, -4.805, -6.845], [-8.001, -4.804, -6.803], [-4.814, -1.606, -6.796], [-1.61, -1.604, -6.792], [-4.806, -3.212, -5.679], [-1.606, -3.207, -5.666], [-1.598, 0.007, -5.682], [-4.806, 0.001, -5.671], [-3.205, -6.405, -4.535], [-6.406, -6.407, -4.538], [-6.408, -3.206, -4.536], [-3.207, -3.21, -4.533], [-3.205, -4.807, -3.399], [-6.409, -4.807, -3.399], [-6.409, -1.602, -3.399], [-3.205, -1.602, -3.399], [-4.807, -1.602, -2.266], [-1.602, -1.602, -2.266], [-4.807, -4.807, -2.266], [-8.012, -4.807, -2.266], [-4.807, 0.0, -1.133], [-1.602, 0.0, -1.133], [-4.807, -3.205, -1.133], [-1.602, -3.205, -1.133], [-3.205, -3.205, 0.0], [-6.409, -3.205, 0.0], [0.0, 0.0, 0.0], [-3.205, 0.0, 0.0], [-3.205, -1.602, 1.133], [-6.409, -1.602, 1.133], [-3.205, -4.807, 1.133], [-6.409, -4.807, 1.133], [-8.012, -4.807, 2.266], [-4.807, -4.807, 2.266], [-4.807, -1.602, 2.266], [-1.602, -1.602, 2.266], [-1.602, -3.205, 3.399], [-4.807, -3.205, 3.399], [-4.807, 0.0, 3.399], [-1.602, 0.0, 3.399], [-3.199, -0.006, 4.54], [-0.006, -0.005, 4.541], [-3.204, -3.204, 4.53], [-6.41, -3.205, 4.531], [-6.414, -4.803, 5.659], [-3.204, -4.798, 5.658], [-3.202, -1.616, 5.681], [-6.405, -1.614, 5.68], [-4.81, -4.76, 6.776], [-8.017, -4.837, 6.796], [-1.598, -1.65, 6.815], [-4.801, -1.589, 6.833], [-4.809, -6.382, 7.823], [-4.811, -3.165, 7.981], [-8.009, -3.31, 7.976], [-8.015, -6.397, 7.986], [-3.281, -6.369, 9.032], [-6.336, -6.372, 9.017], [-3.207, -3.269, 9.124], [-6.406, -3.245, 9.156], [-2.804, -1.577, 10.014], [-6.971, -1.533, 10.051], [-3.604, -4.873, 10.253], [-5.881, -4.881, 10.296], [-6.216, -2.946, 11.436], [-1.751, -1.173, 11.909], [-4.511, -1.152, 12.153], [-2.986, -5.552, 12.305], [-6.457, -5.304, 12.398], [-8.168, -3.533, 13.01], [-4.562, -3.538, 13.251], [-6.519, -1.646, 13.772], [-2.938, -1.635, 14.104], [-7.938, -6.19, 14.345], [-4.714, -5.974, 14.223], [-6.514, -4.199, 14.807], [-2.969, -4.208, 15.123], [-4.871, -2.333, 15.588], [-1.396, -2.389, 15.861], [-3.118, -0.51, 16.302], [-9.564, -6.72, 16.136], [-4.854, -4.902, 16.618], [-7.777, -4.92, 16.9], [-3.323, -2.967, 17.464], [-6.11, -3.108, 17.681], [-1.44, -1.187, 18.074], [-4.796, -0.998, 18.126], [-3.299, -5.511, 18.403], [-6.142, -5.635, 18.741], [-1.638, -3.759, 19.206], [-4.517, -3.653, 19.596], [-6.409, -1.934, 19.979], [-2.923, -1.707, 19.994], [-8.121, -6.284, 20.42], [-4.366, -6.103, 20.588]]}}], "notes_on_the_results": {"notes": ["in cells 1 and 2 the two interfaces together are rich in the semiconductor's anions, as the search could choose among a face's endings and add atoms; a real contact with fewer to draw on could have another barrier", "the chemical potentials given are in the middle of the range that the two crystals allow; the search could add or remove atoms at those, as if from a reservoir, and the interface energy includes what that gained; had the two crystals been their only source, with pure elements left over, the same cells would give about 1.0 J/m², or less if those elements reacted in turn", "at hole barriers under 0.37 eV the Fermi level is inside r²SCAN's own valence band, whose holes may hold the barrier up"]}, "run_times": ["structure search with the learned potential PET-MAD, 2 runs (118 to 120 atoms): 511 to 912 s each on 16 vCPUs (AMD EPYC).", "r²SCAN relaxation in our DFT code, 2 runs (118 to 120 atoms): 86 to 88 s each on 16 vCPUs (Intel Xeon).", "r²SCAN single point in our DFT code (120 atoms): 681 s on 16 vCPUs (Intel Xeon).", "r²SCAN single point in our DFT code (118 atoms): 241 s on 16 vCPUs (Intel Xeon)."]}